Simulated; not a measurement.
{"formula": "YCoZn", "space_group": "Pnma", "property": "magnetic ordering temperature, exchange couplings and magnons", "method": {"name": "r²SCAN linear response, with a classical Monte Carlo", "program": "The DFT code and UppASD 6.0.2"}, "notes": ["The spins are turned slightly, with all the electrons free to relax, and the energy is mapped on E = −Σ J e·e over pairs of unit vectors, so a positive J favours parallel spins.", "The model leaves out anisotropy, which can hold a collinear order against a small gain.", "The Curie–Weiss temperature is much rougher than an ordering temperature, and can have the wrong sign where couplings compete.", "A coupling's neighbours are the number of such pairs that an atom of its first site has, on average.", "The remaining notes are on the crystal's structure and ground state.", "r²SCAN puts the magnetic metals Cr, Fe and Co too low in energy beside many of their compounds, so one that has been made can seem unstable, most of all where that element is among its competing phases.", "r²SCAN can give a metal moments that are too large, or that the real one lacks, and can choose the wrong order."], "caution": "Some of these results are doubtful; see the notes after them.", "structure": {"cell": {"a": 6.895, "b": 3.838, "c": 8.162}, "sites": [["Y", "4c", 0.0386, 0.25, 0.1819], ["Co", "4c", 0.2633, 0.25, 0.8801], ["Zn", "4c", 0.1354, 0.25, 0.5596]], "relaxed_in": "r²SCAN", "starting_structure": "a guess, made by putting other elements into another crystal's structure, and relaxing or resizing it with learned potentials"}, "values": {"neel_temperature_K": null, "mean_field_temperature_K": null, "curie_weiss_temperature_K": 148, "model_keeps_the_order": false, "magnon_bandwidth_meV": null, "mean_spins_with_what_they_induce_μB": {"Co": 0.91}, "chief_couplings": [{"pair": "Co–Co", "distance_Å": 3.84, "neighbours": 2, "spins": "parallel", "J_meV": 26.7}, {"pair": "Co–Co", "distance_Å": 4.05, "neighbours": 2, "spins": "opposed", "J_meV": -4.6}, {"pair": "Co–Co", "distance_Å": 4.26, "neighbours": 2, "spins": "opposed", "J_meV": -5.3}, {"pair": "Co–Co", "distance_Å": 4.51, "neighbours": 4, "spins": "parallel", "J_meV": 2.9}, {"pair": "Co–Co", "distance_Å": 4.55, "neighbours": 2, "spins": "opposed", "J_meV": -3.3}, {"pair": "Co–Co", "distance_Å": 6.9, "neighbours": 2, "spins": "parallel", "J_meV": -2.9}, {"pair": "Co–Co", "distance_Å": 6.9, "neighbours": 2, "spins": "opposed", "J_meV": -0.8}]}, "ground_state": {"method": "r²SCAN", "program": "dft", "energy_above_hull_meV_per_atom": 128, "magnetic_order": "antiferromagnetic"}, "notes_on_the_results": {"notes": ["In this calculation it is a metal.", "All of one atom's couplings add up to: Co +85.6 meV. In such a sum each counts as positive where it favours this order. The model fades them out between 12 and 24 Å, and each sum is of the faded ones, though the chief couplings are given whole. In the model, parallel spins lie 24 meV per spin above this order, with the structure held.", "Cooled in UppASD, the model ends in a spiral or canted state, 0.75 meV per spin below this order. That gain is 1.7% of the cooled state's energy. In that state the Co–Co pairs at 4.05 Å that are opposed in this order have a mean cosine of −0.75, and the Co–Co pairs at 4.51 Å that are parallel in this order have a mean cosine of +0.50.", "In a classical Monte Carlo (UppASD) the cooled state orders at 187 K, against 337 K in mean field. Since that state isn't the collinear order that was calculated, neither of its temperatures is given as a value. Couplings from small turns may not hold so far from the calculated order, so they suggest only that turning some spins would lower it. Moments this small change their size as they turn, which the model leaves out, so the temperatures may be wrong by a factor of two or more.", "The response is on a k-mesh of 468 points, with a smearing of 0.1 eV.", "A metal's distant couplings converge slowly. In our test on 142 metals of up to 16 atoms, by the force theorem, a k-mesh 1.5 times as fine, with the couplings faded out by 36 Å, changed the mean-field temperature by a median 1%. It changed those stiffnesses and magnon speeds that we would give as values by a median 3%, and one in ten by over 14%, and it reversed the order's stability against small turns in 9 of the metals."]}, "run_times": {"this_property": ["r²SCAN single point (12 atoms, 72 k-points, spin-polarised, light settings): 59 s on 4 vCPUs (Intel Xeon).", "r²SCAN single point with exchange couplings (12 atoms, 468 k-points, spin-polarised): 17 min on 16 vCPUs (Intel Xeon).", "UppASD, classical Heisenberg Monte Carlo temperature scan with the model's ground state (4 spins and 2,116 couplings per cell, supercells of some thousands of spins): 8.5 min on 4 vCPUs (Intel Xeon).", "Together these used 5.1 vCPU-hours."]}}